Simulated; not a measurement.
{"formula": "BaTeO3", "space_group": "P2_1/m", "property": "Seebeck coefficient against doping and temperature", "of": {"carriers": "electrons"}, "method": {"name": "Boltzmann equation at a constant relaxation time, on HSE06's bands with spin–orbit coupling, as our own script fitted them to its levels and r²SCAN's", "program": "The DFT code and BoltzTraP2 26.3.1"}, "notes": ["BoltzTraP2 interpolated the bands from 479 k-points that symmetry leaves distinct, and misses further points near the edges by about 1 meV.", "Each mass is that of one parabolic band with as many electrons and the same conductivity or Seebeck coefficient.", "The values without an axis are for grains of all orientations side by side. In so low a symmetry the axes are the conductivity's principal ones, which are found anew at each doping and temperature.", "While one sign of carrier conducts, the coefficient depends on how the relaxation time changes with energy, and not on its length. The second set of values has scattering in proportion to the density of states, which in doped crystals missed measurements by more, nearly always falling short, and sometimes had the wrong sign.", "The highest power factor is sought among the dopings of 10¹⁷ to 10²¹ per cm³ that give the coefficient the carriers' own sign, and leave the Fermi level within 0.5 eV of the gap.", "Doping only moves the Fermi level in the static crystal's bands, which is crude at 10²¹ per cm³. Phonon drag and polarons are left out, and whether the crystal can be so doped or so heated isn't calculated.", "The remaining notes are on the crystal's structure and ground state.", "The gap in r²SCAN is typically 20 to 30% too narrow, by our tests."], "caution": "Some of these results are doubtful; see the notes after them.", "structure": {"cell": {"a": 4.638, "b": 5.937, "c": 7.102, "beta": 106.33}, "sites": [["Ba", "2e", 0.1608, 0.25, 0.3107], ["Te", "2e", 0.4292, 0.25, 0.8505], ["O", "2e", 0.8453, 0.25, 0.8872], ["O", "4f", 0.3223, 0.0123, 0.672]], "relaxed_in": "r²SCAN", "starting_structure": "a measured one from the Crystallography Open Database"}, "values": {"net_doping_per_cm3": [1e+18, 1e+19, 1e+20, 1e+21], "seebeck_coefficient_microvolt_per_K": {"300 K": [-654, -455, -257, -67], "600 K": [-708, -510, -311, -113], "900 K": [-739, -541, -342, -143]}, "seebeck_coefficient_with_scattering_by_density_of_states_microvolt_per_K": {"300 K": [-654, -455, -259, -69], "600 K": [-709, -511, -312, -111], "900 K": [-736, -538, -339, -136]}, "seebeck_coefficient_by_axis_microvolt_per_K": {"best conducting": {"300 K": [-647, -449, -250, -60], "600 K": [-698, -499, -300, -126], "900 K": [-725, -526, -328, -160]}, "second": {"300 K": [-663, -464, -266, -76], "600 K": [-721, -523, -324, -101], "900 K": [-756, -557, -359, -126]}, "third": {"300 K": [-652, -454, -255, -63], "600 K": [-704, -505, -306, -106], "900 K": [-732, -533, -334, -133]}}, "conductivity_over_relaxation_time_1e18_per_ohm_m_s": {"300 K": [0.013, 0.13, 1.3, 14], "600 K": [0.014, 0.14, 1.4, 14], "900 K": [0.014, 0.14, 1.4, 14]}, "conductivity_over_relaxation_time_by_axis_1e18_per_ohm_m_s": {"best conducting": {"300 K": [0.021, 0.21, 2.1, 20], "600 K": [0.02, 0.2, 2.0, 20], "900 K": [0.019, 0.19, 1.9, 20]}, "second": {"300 K": [0.016, 0.16, 1.6, 19], "600 K": [0.018, 0.18, 1.8, 19], "900 K": [0.019, 0.19, 1.9, 18]}, "third": {"300 K": [0.0026, 0.026, 0.26, 2.7], "600 K": [0.0026, 0.026, 0.26, 2.6], "900 K": [0.0026, 0.026, 0.26, 2.5]}}, "fermi_level_above_the_conduction_band_bottom_eV": {"300 K": [-0.14, -0.08, -0.02, 0.11], "600 K": [-0.32, -0.2, -0.08, 0.1], "900 K": [-0.51, -0.33, -0.15, 0.08]}, "conductivity_mass_in_electron_masses": {"300 K": [2.1, 2.1, 2.1, 2.0], "600 K": [2.1, 2.1, 2.1, 2.0], "900 K": [2.1, 2.1, 2.1, 2.1]}, "seebeck_mass_in_electron_masses": {"300 K": [3.5, 3.5, 3.3, 2.3], "600 K": [2.6, 2.6, 2.6, 2.1], "900 K": [2.2, 2.2, 2.2, 1.9]}, "highest_power_factor_over_relaxation_time_1e10_W_per_m_K2_s": {"300 K": 11, "600 K": 20, "900 K": 29}, "doping_at_that_power_factor_per_cm3": {"300 K": 3e+20, "600 K": 5e+20, "900 K": 7e+20}, "seebeck_coefficient_at_that_power_factor_microvolt_per_K": {"300 K": -167, "600 K": -171, "900 K": -173}, "gap_of_these_bands_eV": 3.88}, "ground_state": {"method": "r²SCAN", "program": "dft", "energy_above_hull_meV_per_atom": 0, "magnetic_order": "none"}, "notes_on_the_results": {"notes": ["The bands are r²SCAN's, corrected by a fit to HSE06's own levels at 50 k-points. Near the edges the fit misses a point that is left out of it by about 2 meV, on average.", "The bands have a gap of 3.88 eV, against a gap of 3.15 eV in r²SCAN with spin–orbit coupling.", "Within 0.3 eV of their bottom, the conduction bands have minima at the zone-boundary point k = (0.5, 0, 0) (one valley). Here k is in the reciprocal axes of the conventional cell. Valleys with a barrier of under 15 meV between them count as one."], "on_the_method": {"known_error": "In our only tests with gaps over 1 eV in r²SCAN, on three oxides and TiCoSb, whose gaps reach 2.2 eV, it fell short of all 14 measured coefficients, typically by a third."}}, "run_times": {"this_property": ["r²SCAN+SOC single point with band energies, 7 runs (10 atoms, 48 k-points): from 11 s (bands at 11 k-points) to 27 s (bands at 120 k-points) on 16 vCPUs (AMD EPYC), summing to 2.4 min.", "Gaussian-process model of a hybrid's correction to the bands, 3 runs: 1 to 2 s each on 4 vCPUs (AMD EPYC), summing to 5 s.", "HSE06+SOC single point with band energies, 2 runs (10 atoms, 24 k-points, light settings): 1.8 min (bands at 17 k-points) and 1.8 min (bands at 22 k-points) on 16 vCPUs (AMD EPYC).", "BoltzTraP2, band interpolation and Boltzmann transport (10 atoms, 6 bands, 479 irreducible k-points): 4 s on 4 vCPUs (AMD EPYC).", "BoltzTraP2, band interpolation and search for valleys (10 atoms, 6 bands, 479 irreducible k-points): 3 s on 4 vCPUs (AMD EPYC).", "Together these used 97 vCPU-minutes."]}}